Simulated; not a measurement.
{"formula": "PtAs2", "space_group": "Pa-3", "property": "the paramagnet's gap, local moments and mass enhancement, from its d electrons' repulsion", "method": {"name": "DFT+DMFT, starting from the crystal as relaxed in r²SCAN", "program": "w2dynamics 1.1.5; Quantum ESPRESSO 7.5; TRIQS 4.0.2", "settings": {"double_counting": "fixed", "kelvin": 600, "anion_u": true}, "run_in": "r²SCAN+DMFT at 600 K with a fixed double counting", "by_quantity": ["band gap: r²SCAN+DMFT at 600 K with a fixed double counting, paramagnetic"], "in_general": "Dynamical mean-field theory solves open d shells' density–density repulsion by quantum Monte Carlo, without magnetic order, spin–orbit coupling or correlations between atoms. It starts from DFT, with a fixed U lowering anions' p levels. U is from linear response (±0.5 eV), and J 70% of the atom's. Gaps are mostly within 1 eV of measurement (Fe₂O₃'s is nearly doubled), γ within about threefold. Some Mott insulators stay metallic. Its bands are r²SCAN's, or PBEsol's if that loop fails, lets a d count run away or loses a high spin. In our tests its gaps on r²SCAN's and PBEsol's bands differed by up to about 0.8 eV, either way. On r²SCAN's its γ was lower in 9 of 10 metals, typically by 15%, and so further below measurement in 8. On r²SCAN's bands over a third of the high-spin oxides of Mn, Fe and Co didn't settle, and so got no values. On PBEsol's, the fluoride MnF₂'s gap is 2 to 4 eV too narrow. Quantum ESPRESSO gives the bands and U. TRIQS gives the orbitals and lattice sums, and w2dynamics the Monte Carlo, which TRIQS repeats. Our own scripts run the loop, fit the self-energy, and derive gaps, masses and γ.", "caveats": ["A broad band may give none, though it holds many states. The gap is found from a self-energy that is continued from imaginary frequencies, so gaps that differ by under about 0.4 eV may differ only by noise.", "Hund's coupling, the double counting and the use of a U on anions were chosen here to suit measured gaps, masses and heat capacities, perhaps including this crystal's."]}, "values": {"paramagnet's_state_by_DMFT_(insulator_semimetal_bad_metal_damped_metal_or_Fermi_liquid)": "insulator", "paramagnet's_gap_by_DMFT_in_eV": 0.4, "magnetic_ions'_share_of_the_states_at_the_poorer_edge_of_the_gap_by_DMFT_taken_as_0_if_there_is_no_gap_or_a_wide_band_sets_it_in_%": 0, "mass_enhancement_by_DMFT": null, "electronic_heat_capacity_coefficient_γ_by_DMFT_per_formula_unit_in_mJ/(mol_K²)": null, "paramagnet's_largest_lasting_local_moment_along_one_axis_by_DMFT_in_μB": 0, "largest_instantaneous_local_moment_along_one_axis_by_DMFT_in_μB": 1.01}, "structure": {"cell": {"a": 6.009}, "sites": [["Pt", "4a", 0, 0, 0], ["As", "8c", 0.384, 0.384, 0.384]], "relaxed_in": "r²SCAN", "starting_structure": "a measured one from the Crystallography Open Database"}, "notes_on_the_results": {"notes": ["DFT+DMFT of the paramagnet at 600 K, by w2dynamics and TRIQS on Quantum ESPRESSO's r²SCAN bands without spin (with a GGA's pseudopotentials). The p levels are lowered by a fixed U, from linear response in other compounds: 2 eV on As. The d shells have U from linear response in PBEsol and J at 70% of the free atom's: 4.9 and 0.64 eV for Pt. Spin–orbit coupling is left out, though in Pt it can decide the state. The double counting is fixed at the bands' own d counts, which holds the shells near those, in place of the density's feedback.", "The paramagnet is an insulator, with a gap of 0.4 eV, where the bands have a gap of 0.5 eV. In their nearest 0.5 eV, the main bodies of states are 6% Pt d on the filled side and 35% Pt d on the empty one. They begin 0.5 eV further apart than the gap's edges, so the few states that set it may be of another kind.", "Pt's d shell holds 8.82 electrons with its share of the bonds (8.74 in the bands), and that number fluctuates by ±0.81. Electrons in each orbital: eg 1.50 × 2; t₂g 1.94 × 2; t₂g 1.94.", "Pt's moment is 1.01 μB at any instant, as a root mean square along one axis, and 0.00 μB of that lasts rather than being screened. Its d states peak at about −4.0 eV from the middle of the gap. Peaks that lie over 1 eV away are rough, and may merge. A broad band may give none, though it holds many states. The gap is found from a self-energy that is continued from imaginary frequencies, so gaps that differ by under about 0.4 eV may differ only by noise."], "on_the_method": {"caveats": ["In their nearest 0.5 eV, the main bodies of states are 6% Pt d on the filled side and 35% Pt d on the empty one. They begin 0.5 eV further apart than the gap's edges, so the few states that set it may be of another kind."]}}, "run_times": {"this_calculation": ["Quantum ESPRESSO, DFPT@PBEsol linear-response Hubbard U with its ground state (12 atoms, 1 perturbed atom, coarse k- and q-meshes): 64 s on 16 vCPUs (AMD EPYC)."]}}